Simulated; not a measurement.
{"formula": "CsNiScF6", "space_group": "Imma", "property": "magnetic ground state among collinear orders", "method": {"name": "r²SCAN+U (U = 2.4 eV on Ni)", "program": "dft", "known_error": "On oxides and halides with a U in our tests, it told rightly whether a magnet has a net moment or is an antiferromagnet in 158 of 184, missed measured ordered moments by 0.3 μB on average, and gave an order to 10 of 11 that really have none. Its competing phases and elements may have used any of our builds. Put on one zero, their energies agreed within 0.13 meV per atom in nine of ten, but about one magnetic run in fifty ended in another state."}, "notes": ["The moments are spins alone, and a site's is that within a sphere whose radius is about 0.4 of its atom's shortest bond.", "In our tests on five chlorides and bromides, the gap in r²SCAN with a U was up to 1.5 eV too narrow. We have tested no fluoride, whose gap may be several eV too narrow."], "caution": "Some of these results are doubtful; see the notes after them.", "structure": {"cell": {"a": 7.382, "b": 7.603, "c": 10.566}, "sites": [["Cs", "4e", 0, 0.25, 0.6031], ["Ni", "4c", 0.25, 0.25, 0.25], ["Sc", "4a", 0, 0, 0], ["F", "4e", 0, 0.25, 0.316], ["F", "4e", 0, 0.25, 0.9291], ["F", "16j", 0.1965, 0.0595, 0.1224]], "relaxed_in": "r²SCAN+U (U = 2.4 eV on Ni)", "starting_structure": "a calculated one from the Alexandria database"}, "values": {"magnetic_order": "antiferromagnetic", "kind_of_order_is_decided_in_this_method": true, "net_moment_μB_per_formula_unit": 0.0, "site_moments_μB": {"Ni": [1.75, -1.75]}, "list_of_orders": [{"order": "the ground state's order (spins opposed in all of the Ni–Ni pairs at 3.69 Å and none at 6.51 Å)", "energy_meV_per_magnetic_atom": -9.1}, {"order": "spins opposed in all of the Ni–Ni pairs at 3.69 Å and half at 6.51 Å", "energy_meV_per_magnetic_atom": -9.0}, {"order": "spins opposed in all of the Ni–Ni pairs at 3.69 Å and all at 6.51 Å", "energy_meV_per_magnetic_atom": -8.9}, {"order": "spins opposed in half of the Ni–Ni pairs at 3.69 Å and half at 6.51 Å", "energy_meV_per_magnetic_atom": -4.5}, {"order": "parallel spins", "energy_meV_per_magnetic_atom": 0}]}, "ground_state": {"method": "r²SCAN+U", "program": "dft", "energy_above_hull_meV_per_atom": 0}, "notes_on_the_results": {"notes": ["By their coarse meshes of k-points, the list's energies can be several meV off.", "Spins are opposed in all of the Ni–Ni pairs at 3.69 Å. The spins form alternating (100) layers, 3.7 Å apart.", "This is the lowest state found from eight collinear starts. The list's distances and energies, per Ni, are from rougher runs with fewer k-points, on the structure relaxed from parallel spins. With the full k-points, and relaxed only where that promised a gain, this state lies 9.1 meV per Ni below parallel spins. Relaxing this order promised next to no gain, so its structure is the one to which the parallel start relaxed. The list leaves out further states, from −0.3 up."]}}